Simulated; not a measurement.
{"formula": "Hf2RuPdSb2", "space_group": "I-42d", "property": "Mössbauer parameters", "of": {"nucleus": "99Ru"}, "method": {"name": "r²SCAN", "program": "dft", "known_error": "In our tests its isomer shifts missed 11 measured ones by 0.06 mm/s on average, of a range of 1.9."}, "notes": ["The parameters are for atoms at rest. Velocities are for the γ ray of 89.4 keV. The coupling is eQVzz, for the excited level's tabulated quadrupole moment Q of +231 mb (Stone, IAEA, INDC(NDS)-0833, 2021).", "The isomer shift is against Ru metal, from the density at the nucleus by a straight line that is fitted to the measured shifts of 11 sites. Four of those are complex ions, which we calculated in salts of our own choice. We haven't compared this nucleus's calculated couplings with measured ones.", "Spin–orbit coupling is left out, which can move the gradients at and beside Hf and Sb. In our tests it moved some heavy elements' by next to nothing, and Bi's in Bi₂Se₃ by over half."], "caution": "The crystal's structure or ground state is in some doubt; see the notes after the results.", "values": {"sites": {"Ru": {"isomer_shift_mm_per_s": -0.32, "quadrupole_coupling_mm_per_s": 0.03, "Vzz_1e21_V_per_m2": 0.43, "asymmetry": 0, "Vzz_axis": "along c"}}}, "structure": {"cell": {"a": 6.305, "c": 12.571}, "sites": [["Hf", "8d", 0.244, 0.25, 0.125], ["Ru", "4a", 0, 0, 0], ["Pd", "4b", 0, 0, 0.5], ["Sb", "8d", 0.7554, 0.25, 0.125]], "relaxed_in": "r²SCAN", "starting_structure": "a calculated one from the Open Quantum Materials Database"}, "ground_state": {"method": "r²SCAN", "program": "dft", "energy_above_hull_meV_per_atom": 0, "magnetic_order": "none"}, "notes_on_the_results": {"notes": ["By Löwdin's projections, Ru's d orbitals hold 7.61 electrons, and dxy + dx²−y² − (dxz + dyz)/2 − dz² is +0.02, with z along the axis of Vzz. These counts move charge from anions to cations, so they compare only between sites with like neighbours, and to about 0.03 electron. A positive imbalance makes Vzz more positive, but uneven p orbitals, which aren't counted, often outweigh it.", "The remaining notes are on the crystal's structure and ground state.", "Without spin–orbit coupling, a narrow gap in r²SCAN of a compound of Sb, Te, Hg or Tl can be too wide as well as too narrow."]}, "run_times": {"this_property": ["r²SCAN single point with electric field gradients (12 atoms, 147 k-points): 30 s on 4 vCPUs (AMD EPYC).", "r²SCAN single point (12 atoms, 147 k-points): 35 s on 4 vCPUs (AMD EPYC).", "Together these used 4.3 vCPU-minutes."]}}